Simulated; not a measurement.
{"formula": "Sr3SnBr4F4", "space_group": "P4mm", "property": "band gap", "method": {"name": "HSE06, without phonons or spin–orbit coupling, but for the values that name the coupling", "program": "dft", "known_error": "In our tests on 31 oxides and halides of Zn, Cd, Ga, In, Ge, Sn or Sb, HSE06's gap was nearly always narrower than the measured one, by 0.55 eV on average."}, "notes": ["The change that spin–orbit coupling makes to the gap is from HSE06 made self-consistent with it."], "values": {"band_gap_eV": 3.79, "gap_type": "indirect", "valence_top_at": "R", "conduction_bottom_at": "Z", "least_direct_gap_eV": 4.29, "least_direct_gap_at": "R", "band_gap_with_spin_orbit_eV": 3.74, "least_direct_gap_with_spin_orbit_eV": 4.21}, "structure": {"cell": {"a": 4.177, "c": 15.086}, "sites": [["Sr", "1a", 0, 0, 0], ["Sr", "1a", 0, 0, 0.5011], ["Sr", "1b", 0.5, 0.5, 0.6837], ["Sn", "1b", 0.5, 0.5, 0.1842], ["Br", "1a", 0, 0, 0.2633], ["Br", "1a", 0, 0, 0.7677], ["Br", "1b", 0.5, 0.5, 0.4186], ["Br", "1b", 0.5, 0.5, 0.9178], ["F", "2c", 0.5, 0, 0.0912], ["F", "2c", 0.5, 0, 0.593]], "relaxed_in": "r²SCAN", "starting_structure": "a calculated one, made by putting other elements into a structure from the Materials Project or the Crystallography Open Database and relaxing it with the learned potential PET-OMat"}, "ground_state": {"method": "r²SCAN", "program": "dft", "energy_above_hull_meV_per_atom": 28, "band_gap_eV": 3.23, "band_gap_with_spin_orbit_eV": 3.18, "magnetic_order": "none"}, "run_times": {"this_property": ["HSE06 single point with band energies, 2 runs (12 atoms): 12 s (16 k-points, bands at 2 k-points) and 22 s (36 k-points, bands at 3 k-points) on 16 vCPUs (Intel Xeon).", "HSE06+SOC single point with band energies (12 atoms, 16 k-points, bands at 2 k-points): 89 s on 16 vCPUs (Intel Xeon).", "Together these used 33 vCPU-minutes."]}}